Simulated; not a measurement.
{"material": "amorphous Ta₂₇Te₇₃ oxide", "nominal_atomic_percent": {"O": 68.1, "Ta": 8.61, "Te": 23.29}, "how_its_cells_were_made": "The learned potential PET-MAD-S 1.6 cooled 6 melts of about 98 atoms (starting temperature 3600 to 4200 K) at 79 to 91 K/ps, with its pressure corrected to DFT's, to 45% of their starting temperature, and then to 300 K in a few ps. VASP, in r²SCAN+rVV10 without spin, then relaxed each glass's atoms and volume at 0 K. Springs kept the hot anions from pairing. So fast a quench leaves more disorder than a real glass has, and the composition may really crystallise or unmix.", "cell": "Number 2 of 6. One cell's values scatter about the glass's.", "atoms_in_the_cell": {"O": 66, "Ta": 8, "Te": 23}, "structure": {"method": "A learned potential's quench, last relaxed in r²SCAN+rVV10 by our DFT code.", "cubic_cell_side_angstrom": 11.399, "positions_angstrom": {"O": [[7.76, 7.67, 3.64], [4.99, 2.29, 4.56], [7.68, 7.42, 6.49], [7.37, 0.9, 7.6], [2.0, 10.08, 7.1], [7.59, 2.49, 5.3], [1.91, 4.25, 4.0], [8.75, 5.51, 10.88], [1.98, 10.25, 3.14], [0.4, 10.32, 1.27], [6.47, 9.57, 5.21], [3.83, 3.19, 2.44], [1.24, 6.42, 1.6], [3.21, 0.6, 1.57], [9.34, 0.55, 1.33], [0.76, 5.49, 9.09], [5.74, 0.68, 2.29], [2.95, 4.07, 9.12], [8.45, 3.58, 1.48], [4.53, 5.56, 7.85], [6.38, 4.9, 5.81], [6.28, 4.31, 3.24], [7.29, 9.85, 2.1], [5.29, 2.46, 7.28], [2.28, 1.64, 3.77], [5.29, 8.22, 7.68], [2.1, 11.27, 10.79], [11.36, 5.36, 5.69], [10.25, 2.75, 0.1], [4.65, 8.7, 3.15], [9.74, 9.29, 2.76], [2.23, 5.47, 6.7], [6.32, 7.06, 1.43], [0.4, 9.99, 9.26], [7.59, 8.02, 10.32], [7.1, 6.02, 8.53], [0.46, 1.64, 1.82], [5.13, 7.1, 5.32], [9.69, 3.7, 9.2], [3.39, 9.32, 9.41], [2.59, 5.8, 10.94], [3.99, 0.24, 8.25], [10.72, 1.25, 8.6], [4.14, 2.27, 10.13], [9.77, 9.63, 11.02], [9.32, 9.91, 8.12], [1.85, 1.32, 8.58], [0.03, 2.65, 4.92], [0.18, 3.41, 7.35], [9.72, 0.7, 6.27], [2.69, 2.83, 6.62], [5.01, 7.39, 10.23], [8.86, 4.61, 6.3], [9.83, 7.25, 5.26], [2.1, 3.33, 0.49], [0.03, 9.76, 5.34], [10.9, 0.24, 3.89], [11.37, 3.98, 2.3], [4.31, 11.07, 4.51], [0.48, 7.75, 10.72], [0.64, 8.04, 3.54], [9.9, 6.65, 2.07], [4.04, 5.86, 2.56], [0.21, 7.88, 7.49], [8.79, 0.5, 10.06], [5.09, 9.88, 0.39]], "Ta": [[1.69, 2.94, 2.44], [3.62, 2.1, 8.23], [1.34, 3.94, 5.84], [4.07, 1.03, 3.36], [5.93, 6.43, 7.01], [9.08, 0.34, 8.13], [0.11, 9.9, 3.24], [2.22, 10.82, 8.95]], "Te": [[5.28, 9.07, 9.42], [6.21, 1.38, 6.04], [2.39, 10.37, 1.11], [10.0, 2.46, 2.11], [0.06, 0.87, 5.58], [7.75, 4.31, 4.66], [3.64, 3.95, 11.01], [0.04, 6.26, 3.08], [8.32, 8.64, 5.23], [0.05, 2.93, 9.13], [9.98, 6.05, 6.76], [10.48, 8.66, 9.45], [1.28, 8.62, 6.16], [2.62, 5.97, 8.47], [0.64, 5.91, 11.15], [4.49, 4.39, 3.83], [6.87, 6.34, 10.42], [4.54, 7.47, 1.67], [8.58, 3.6, 10.9], [8.44, 8.18, 1.89], [10.36, 0.08, 11.22], [6.48, 11.04, 0.91], [4.69, 8.96, 5.05]]}}, "density": {"method": "The volume that VASP's r²SCAN+rVV10 gave after the learned potential's quench.", "known_error": "It was 4% from the measured density (root mean square) in 45 oxide glasses and dense films.", "g_per_cm3": 6.1}, "thermal_conductivity": {"method": "Calculated by the harmonic theory of Allen and Feldman, in r²SCAN+rVV10 without spin, by our plane-wave PAW DFT code. That relaxed the cell's atoms again at its volume, to 0.003 eV/Å, and found its force constants by perturbation theory, at 500 eV and Γ. They were interpolated to 4×4×4 wavevectors, with the long-ranged forces of the Born charges. A mode's diffusivity sums its couplings to the others by the heat flux, and we gave that sum's delta function a Gaussian's standard deviation of 1 meV, which is four spacings of the lower half of the modes. The modes have Bose–Einstein statistics, and the structure is frozen at every temperature. Anharmonicity, the long free paths of sound waves, any electrons' heat and a film's interfaces are left out.", "known_error": "It usually reads low, and it failed its check on films. For about 55 bulk oxide glasses at room temperature, it gave a median 0.8 of the measured value, and 0.65 to 1.1 for eight in ten. About a quarter of those were measured as diffusivities, which we multiplied by our own heat capacities. For 19 oxide and nitride films the median was 0.8 too, but that range was 0.5 to 1.6, and it predicted the changes between one laboratory's films no better than assuming none. In–Zn and In–Ga–Zn oxides read 0.45 to 0.75, and no oxide of Hf or Zr could be checked. Other temperatures are nearly unchecked, and the cold values can be much lower still, as Si₃N₄'s was at 100 K.", "at_300_k_w_per_m_k": 0.532, "along_x_y_and_z_at_300_k_w_per_m_k": [0.52, 0.51, 0.566], "by_temperature_w_per_m_k": {"100 K": 0.3, "150 K": 0.388, "200 K": 0.452, "250 K": 0.498, "300 K": 0.532, "400 K": 0.576, "500 K": 0.601, "600 K": 0.616}}, "dielectric_response": {"method": "Perturbation theory in r²SCAN+rVV10 by our DFT code, on a shifted 2×2×2 mesh, with the ions' part from the harmonic modes at Γ. One soft mode can dominate that part in a cell.", "known_error": "These weren't themselves checked against measurements. In 356 oxide cells both constants were a median 2% above those of a method in VASP, whose static constant erred by about 25% against measured oxides. That one was 1.6 to 1.8 times too high for five of nine films with much La or Zr, and only 0.4 to 0.6 of the four highest measured constants, those of Nb₂O₅, SrTa₂O₆, LaLuO₃ and a bismuth borate.", "electronic_dielectric_constant": 4.49, "static_dielectric_constant": 20.6, "mean_born_charges_e": {"O": -2.31, "Ta": 6.43, "Te": 4.4}}, "run_times": ["r²SCAN+rVV10 relaxation, perturbation theory with a field and Allen–Feldman sums in our DFT code (97 atoms): 717 s on 16 vCPUs (AMD EPYC)."]}